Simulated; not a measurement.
{"formula": "SmCuSn", "space_group": "P6_3mc", "property": "surface energy and work function", "of": {"face": "(1 0 -1 2)", "terminations": ["Cu, with Sn at 0.46 Å and 2 Sm at 0.81 Å beneath it as cut", "Sn, with Cu at 0.46 Å and 2 Sm at 0.55 Å beneath it as cut"]}, "method": {"name": "r²SCAN on a slab", "program": "our DFT code", "known_error": "In our r²SCAN tests, work functions were 0.2 eV too low on average and up to 0.7 (37 faces of 16 crystals), and five elements' mean surface energies within 21% of measurement; compounds' are untested."}, "notes": ["The surface stress is rough: in our test on one face of a metal, it went from 0.8 to 1.9 N/m with the mesh and the thickness.", "The cut breaks 12.1 Sm–Cu (2.97 to 3.54 Å), 12.1 Sm–Sn (3.15 to 3.31 Å), 8.1 Cu–Sn (2.70 to 3.11 Å) and 4.0 Sm–Sm (3.75 Å) bonds per nm², for the two new faces together.", "The slab's two sides differ, so its energy and stress are their means, and any pair of numbers is in the order of the terminations.", "The slab is bare and stoichiometric. A learned potential (PET-OMat) chose its cut and starting positions, from which r²SCAN relaxed it, with its middle held. A reconstruction may have been missed, and no other thickness was tried.", "The values leave out spin–orbit coupling.", "The remaining notes are on the crystal's structure and ground state.", "Sm is calculated as trivalent, with its 4f electrons held in the core, so their moment and levels are left out. Its PAW file is pslibrary's, regenerated with an added f projector that was set by agreement with VASP.", "The ground state's values with spin–orbit coupling are our DFT code's without it, plus the changes that VASP finds in r²SCAN, since our DFT code can't add it with our PAW files that hold 4f electrons in the core."], "caution": "Some of these results are doubtful; see the notes after them.", "structure": {"cell": {"a": 4.553, "c": 7.491}, "sites": [["Sm", "2a", 0, 0, 0], ["Cu", "2b", "1/3", "2/3", 0.1835], ["Sn", "2b", "1/3", "2/3", 0.7686]], "relaxed_in": "r²SCAN", "starting_structure": "a calculated one from the Materials Project", "slab": {"atoms": 30, "thickness_A": 13.6, "surface_cell": {"a": 4.55, "b": 10.88, "gamma": 90.0}}}, "values": {"mean_surface_energy_J_per_m2": 1.14, "work_function_eV": [3.5, 3.92], "mean_tensile_surface_stress_averaged_over_directions_N_per_m": 0.9, "outer_atoms_move_out_from_slab_middle_A": [{"Cu": -0.92}, {"Sn": 0.03}]}, "ground_state": {"method": "r²SCAN", "program": "our DFT code", "energy_above_hull_meV_per_atom": 12, "magnetic_order_without_4f_moments": "none"}, "notes_on_the_results": {"notes": ["Relaxing forms new Cu–Sn bonds of 3.02 Å in place of severed ones.", "It moves Cu atoms by up to 1.2 Å, so the values are of a face that has rearranged, and may no longer end as it was cut.", "Another cut of this face gives 1.19 J/m², as the mean of its two sides.", "The remaining notes are on the crystal's structure and ground state.", "The crystal lies 12 meV per atom above another structure of this formula, one built by analogy with a form of SmAuSn, in space group F-43m."]}, "run_times": {"this_property": ["The learned potential PET-OMat, first guess at the structure, which DFT may not use (6 atoms): 7 s on 4 vCPUs (Intel Xeon).", "The learned potential PET-OMat, screening and relaxations of candidate slabs, 3 runs (at most 112 atoms): from 36 s (1 face) to 4.2 min (12 faces) on 16 vCPUs (AMD EPYC), summing to 6.2 min.", "Our DFT code, r²SCAN relaxation in a fixed cell, 6 runs (cell with vacuum): from 20 s (12 atoms, 64 k-points, 5 steps) to 2.5 min (60 atoms, 16 k-points, 6 steps) on 16 vCPUs (AMD EPYC), summing to 7.3 min.", "Our DFT code, r²SCAN single point, 6 runs: from 23 s (6 atoms, 1,296 k-points) to 5.9 min (12 atoms, 720 k-points) on 4 vCPUs, summing to 13 min.", "Our DFT code, r²SCAN single point, 5 runs: from 37 s (12 atoms, 756 k-points) to 5.3 min (60 atoms, 30 k-points, cell with vacuum) on 16 vCPUs (AMD EPYC), summing to 8.8 min.", "Together these used 6.8 vCPU-hours.", "These runs were for 6 cuts of its faces together."]}}